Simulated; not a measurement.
{"material": "amorphous Ni₅₇Zr₃₅Si₈", "family": "amorphous metals", "design": {"base": "Ni", "second": "Zr", "second_percent": 35, "third": "Si", "third_percent": 8, "fourth": null, "fourth_percent": 0}, "nominal_atomic_percent": {"Ni": 57.0, "Si": 8.0, "Zr": 35.0}, "method": "The learned potential PET-MAD-S 1.6 cooled 6 melts of about 100 atoms (starting temperature 2200 to 2400 K) at 24 to 26 K/ps, with its pressure corrected to DFT's, to 45% of their starting temperature, and then to 300 K in a few ps. r²SCAN then relaxed each glass's atoms and volume at 0 K. So fast a quench leaves more disorder than a real glass has, and the composition may really crystallise or unmix. VASP then calculated the cells in r²SCAN at one k-point, without spin. A cell counts as relaxed if no force is over 0.15 eV/Å. A learned potential proposes how the ions follow a strain, and directions in which it slides are pinned. That can leave one cell's modulus a fifth too high. The moduli are Voigt's averages, an upper bound. Neighbours are counted within the mean of their solid-angle shells, and their means are over the atoms. The mean bond length is over all those pairs. The check against measurements used each kind of bond's median instead, and not this mean. In the list of neighbours alone, the pairs of Zr with any metal are instead counted up to the first minimum in each pair's radial distribution function, pooled over our metallic glasses: 3.74 Å for Ni–Zr and 4.18 Å for Zr–Zr. Those minima are broad, and cutoffs that were 0.1 Å shorter would lower the count around Zr by 2%. The longest of those pairs needn't touch. The solid-angle shells leave out a large atom's furthest neighbours, so the mean coordination number is under this list's average of 13.1, and the mean bond length is shorter than it would be over this list's pairs. Counts up to those minima weren't in the check against measurements. The formation energy is from the elements' crystals and molecules, whose runs had their own cutoff and k-meshes, with no correction.", "check_against_measurements": {"summary": "Against measurements on amorphous metals, this method's mean error, and its root-mean-square error in a change, were: density 3% high and 9% (31 cases); Young's modulus 9% low and 17% (58 cases, and 2 with no value). Over amorphous materials of all sorts, they were 1% high and 2% for 50 bond lengths, and 1% high and 13% for 53 coordination numbers. No formation energy or thermal conductivity was compared. Magnetisations were compared almost only for alloys rich in Fe, Co and Ni. The spins start parallel, so a dilute alloy can keep a moment here and really be no ferromagnet, as Co₄₅Y₅₅ did, with 0.12 T.", "properties": {"density": {"bar": "missed, with an error in a change of 9%, against a bar of 5.5% and 80% for predicting no change", "least_change_taken_as_resolved": "10%"}, "Young's modulus": {"bar": "missed, with an error in a change of 17% (20% among films), against a bar of 11% and 81% for predicting no change", "least_change_taken_as_resolved": "22%"}}}, "density_g_per_cm3": {"mean": 7.635, "standard_error": 0.01, "cells": 6}, "youngs_modulus_gpa": null, "mean_coordination": {"mean": 11.823, "standard_error": 0.08, "cells": 6}, "mean_bond_length_angstrom": {"mean": 2.773, "standard_error": 0.003, "cells": 6}, "formation_energy_ev_per_atom": {"mean": -0.414, "standard_error": 0.003, "cells": 6}, "reuss_lower_bound_on_youngs_modulus_gpa": null, "neighbours": {"Ni": {"Ni": {"number": 4.93, "median_distance_angstrom": 2.563}, "Si": {"number": 0.804, "median_distance_angstrom": 2.396}, "Zr": {"number": 5.579, "median_distance_angstrom": 2.752}}, "Si": {"Ni": {"number": 5.729, "median_distance_angstrom": 2.396}, "Zr": {"number": 5.312, "median_distance_angstrom": 2.886}}, "Zr": {"Ni": {"number": 9.086, "median_distance_angstrom": 2.752}, "Si": {"number": 1.214, "median_distance_angstrom": 2.886}, "Zr": {"number": 6.171, "median_distance_angstrom": 3.376}}}, "notes_on_the_results": {"why_null": "Values of youngs_modulus_gpa and reuss_lower_bound_on_youngs_modulus_gpa that aren't known to be sound are left out."}, "run_times": ["melt and quench on the learned potential PET-MAD-S 1.6, 6 runs (100 atoms): 6,919 to 8,693 s each on 4 vCPUs (AMD EPYC).", "r²SCAN relaxation in VASP, 6 runs (100 atoms): 847 to 3,430 s each on 16 vCPUs (AMD EPYC, Intel Xeon).", "r²SCAN elastic constants in VASP, 6 runs (100 atoms): 1,113 to 2,679 s each on 16 vCPUs (AMD EPYC, Intel Xeon)."]}